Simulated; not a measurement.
{"formula": "C12H14N4O6Zn", "space_group": "P-1", "property": "refractive index and optical absorption", "method": {"name": "r²SCAN+rVV10 by independent particles, moved to HSE06's gap, without excitons, local fields, phonons or spin–orbit coupling", "program": "dft", "known_error": "In our tests on three crystals of molecules or rare-gas atoms the refractive index was 6 to 9% too high, partly because their relaxed cells are denser than the measured ones."}, "notes": ["Local fields, which are strong in a molecule or a molecular ion, would lower the index most along its bonds, and can halve the birefringence, though they hardly changed a carbonate's.", "The onsets rest on HSE06's gap, which is too narrow in such crystals, and leave out excitons, which lower a real edge and so take back much of that error, or reverse it. In our two tests, that gap lay 0.3 and 0.4 eV above the measured edge of absorption.", "Coordinates of k are in the reciprocal axes of the conventional cell.", "The remaining notes are on the crystal's structure and ground state.", "In a crystal of molecules, the gap in r²SCAN+rVV10 was typically 35 to 45% narrower than by G₀W₀ in our tests."], "structure": {"cell": {"a": 5.028, "b": 6.298, "c": 12.137, "alpha": 105.06, "beta": 90.53, "gamma": 112.57}, "sites": [["Zn", "1a", 0, 0, 0], ["C", "2i", 0.0098, 0.1126, 0.784], ["C", "2i", 0.0516, 0.1138, 0.6711], ["C", "2i", 0.1474, 0.7513, 0.1435], ["C", "2i", 0.2241, 0.8457, 0.7677], ["C", "2i", 0.262, 0.8458, 0.6537], ["C", "2i", 0.3952, 0.692, 0.5817], ["O", "2i", 0.1751, 0.7722, 0.0424], ["O", "2i", 0.2441, 0.6348, 0.1884], ["O", "2i", 0.3957, 0.2938, 0.0725], ["N", "2i", 0.0997, 0.9782, 0.8312], ["N", "2i", 0.1759, 0.9815, 0.6062], ["H", "2i", 0.024, 0.7799, 0.3681], ["H", "2i", 0.2262, 0.5286, 0.5256], ["H", "2i", 0.2992, 0.7408, 0.808], ["H", "2i", 0.3707, 0.4448, 0.1071], ["H", "2i", 0.4646, 0.2136, 0.4734], ["H", "2i", 0.4382, 0.686, 0.9716], ["H", "2i", 0.5175, 0.6365, 0.635]], "relaxed_in": "r²SCAN+rVV10", "starting_structure": "a measured one from the Crystallography Open Database"}, "values": {"refractive_index_at_long_wavelengths": 1.71, "electronic_permittivity": 2.93, "refractive_index_at_589_nm": 1.75, "refractive_index_at_589_nm_by_polarisation": {"at 51° from a": 1.49, "at 12° from c": 1.81, "at 38° from b": 1.92}, "birefringence_at_long_wavelengths": 0.387, "birefringence_at_589_nm": 0.429, "abbe_number": 28, "onset_of_direct_absorption_at_1_per_μm_eV": 4.42, "onset_above_band_gap_eV": 0.44, "onset_of_direct_absorption_at_10_per_μm_eV": 5.05, "direct_absorption_at_589_nm_per_μm": 0, "efficiency_of_an_ideal_solar_cell_0.5_μm_thick_by_direct_absorption_percent": 0.0}, "ground_state": {"method": "r²SCAN+rVV10", "program": "dft", "energy_above_hull_meV_per_atom": 177, "magnetic_order": "none"}, "notes_on_the_results": {"notes": ["Every transition is moved up by 1.32 eV, which makes the least direct gap 4.07 eV, as in HSE06. The band gap in HSE06 is 3.98 eV, and without phonons nothing is absorbed between the two.", "The transition across r²SCAN+rVV10's least direct gap, at the zone-boundary point k = (0.5, −0.5, 0), is weak: its Kane energy 2|p|²/m is 0.03 eV, as a mean over polarisations. The first transition at that point whose mean Kane energy is 1 eV or more lies 1.12 eV higher.", "Direct absorption that is under 1 per μm, but can still matter in a thick piece, begins at the least direct gap of 4.07 eV.", "Some polarisation reaches 1 per μm at 4.12 eV, and at 4.77 eV all of them do, a spread of 0.65 eV. The first polarisation lies at 32° from a and the last at 25° from c, 78° apart. In between, the strongest absorption falls back to 1.5 per μm, at 4.30 eV.", "Up to 11 eV, the mean ε₂, smoothed by 0.1 eV, has 5 peaks, of which the lowest in energy and the most prominent are 4.0 at 5.3 eV, 2.6 at 6.3 eV, 2.1 at 8.0 eV and 1.4 at 8.8 eV.", "The remaining notes are on the crystal's structure and ground state.", "Its volume ends 11% smaller than in the measured structure from which it began. The calculation leaves out thermal and zero-point expansion."]}, "run_times": {"this_property": ["HSE06 single point with band energies (37 atoms, 30 k-points, bands at 7 k-points): 25 s on 16 vCPUs (AMD EPYC).", "r²SCAN+rVV10 single point with independent-particle optics (37 atoms, 60 k-points, 30-point k-mesh for the optics, 151 bands, k·p interpolation between the k-points): 25 s on 16 vCPUs (AMD EPYC).", "r²SCAN+rVV10 single point with independent-particle optics (37 atoms, 60 k-points, 1 k-point for the optics, 51 empty bands): 27 s on 16 vCPUs (AMD EPYC).", "Together these used 21 vCPU-minutes."]}}